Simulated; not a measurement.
{"formula": "Ba2SrAu6", "space_group": "P6/mmm", "property": "optical response and colour of a metal", "method": {"name": "r²SCAN", "program": "dft", "known_error": "In our tests on 21 metals, its reflectance near 633 nm missed the measured one by 4 percentage points in the median, but by 19 to 28 in copper, TiN and AuAl₂, and in an earlier test by 38 in VN."}, "notes": ["The spectrum is that of independent particles, without local fields or spin–orbit coupling. The free electrons' damping isn't calculated, but taken as 0.1 eV. The transitions between bands are smeared by 0.1 eV, and their lifetimes, which would smooth peaks and dips, are left out.", "A reflectance is a flat surface's at normal incidence, and the colour is that of its mirror reflection in daylight. They and ε are means over polarisations. The film is free-standing and has that mean ε, and the sunlight is AM1.5G. The sphere is far smaller than the wavelength, and a value for a range is a mean over photon energy. The dip is the lowest clear local minimum from 390 to 750 nm, and its place is only rough.", "r²SCAN puts the filled d bands of Au too high, so any transitions from them begin too low, in a true metal by some tenths of an eV.", "The lowest plasmon is taken as the first energy at which ε₁ rises through zero with an ε₂ under 2, or under 5 if that zero is sharp. The strongest peak of energy loss can lie far higher."], "structure": {"cell": {"a": 8.326, "c": 4.118}, "sites": [["Ba", "2c", "1/3", "2/3", 0], ["Sr", "1a", 0, 0, 0], ["Au", "6k", 0.3311, 0, 0.5]], "relaxed_in": "r²SCAN", "starting_structure": "a calculated one from the Alexandria database"}, "values": {"unscreened_plasma_energy_of_free_electrons_eV": 4.3, "least_unscreened_plasma_energy_over_polarisations_eV": 3.3, "polarisation_of_plasmon_and_onset": "across c", "lowest_plasmon_eV": 7.4, "interband_onset_eV": null, "reflectance_percent": {"450 nm": 36, "550 nm": 47, "633 nm": 45, "650 nm": 44}, "permittivity_at_633_nm": {"ε1": -0.25, "ε2": 14}, "dip_in_reflectance": {"wavelength_nm": 420, "reflectance_percent": 29}, "interband_ε2": {"0.5 eV": 33, "0.75 eV": 17, "1 eV": 6.4, "1.25 eV": 5.9, "1.5 eV": 8.9, "2 eV": 14, "3 eV": 5.9, "5 eV": 5.3}, "plasmonic_quality_−ε1/ε2_at_633_nm": 0.02, "colour_CIELAB": {"L*": 74, "a*": -7, "b*": 11, "C*": 13}, "sunlight_absorbed_by_an_opaque_piece_percent": 51, "daylight_through_a_10_nm_film_percent": 38, "width_of_hyperbolic_range_eV": 0.0, "absorption_of_a_small_sphere_in_water_um2_per_um3": {"400 to 700 nm": 22, "700 to 1350 nm": 13}, "mean_interband_ε2_from_800_to_2500_nm": 13}, "ground_state": {"method": "r²SCAN", "program": "dft", "energy_above_hull_meV_per_atom": 9, "magnetic_order": "none"}, "notes_on_the_results": {"notes": ["The free electrons' plasma energy is 4.30 eV (4.7 across c and 3.3 along c). The plasmon is given for light polarised across c, where the crystal conducts best. That polarisation's ε₁ first rises through zero at 1.30 eV, but with an ε₂ of 9.1 that is too damped to count as a plasmon. The lowest zero that is sharp, or has little loss, is the plasmon at 7.40 eV. By axis, the lowest plasmons are: 7.40 eV (a zero at 1.30 eV is too damped) across c and none under 8 eV (a zero at 1.46 eV is too damped) along c.", "Up to 8 eV, the mean ε₂ of the transitions between bands has local peaks of 15 at 1.9 eV and 8.4 at 3.6 eV. For light polarised across c, the ε₂ of the transitions between bands is already over 1 at 0.3 eV, the lowest energy that is looked at, so no onset is given. A clear window, in which it stays under 1 just above the plasmon, is looked for only where the plasmon lies under 5 eV.", "At 633 nm, by axis, ε is −3.0 + 20i across c and 5.3 + 3.6i along c. Depending on the polarisation, it reflects 56% across c and 21% along c, a contrast of 35 points.", "Between 0.5 and 5 eV, a small sphere of it in water absorbs with its most prominent peak at 1.22 eV, where its cross-section for each volume is 22 μm² per μm³ and ε is −3.2 + 3.9i. By 5 eV that cross-section has risen further, to 81. The sphere's plasmon needs ε₁ near −3.5 and a small ε₂.", "From 3.65 eV to 6.32 eV, ε₁ is negative for one polarisation and positive for another, and that is the widest of several such stretches. But to count as hyperbolic it has to be larger in size than ε₂ in both, and no such range is 0.05 eV wide. Within that stretch it comes nearest at 4.60 eV, where ε is −2.2 + 5.3i across c and 3.2 + 6.3i along c."]}, "run_times": {"this_property": ["r²SCAN single point with independent-particle optics (9 atoms, 297 k-points, 157 bands, k·p interpolation between the k-points): 96 s on 4 vCPUs (AMD EPYC)."]}}